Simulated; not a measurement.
{"fragment": "MoO2Br", "formula": "MoO2Br", "covered_by": "O*, 16 in the cell, or 11.8 a nm²", "face": "Mo₃Si(110)", "about": "Part of a network of reactions for the thermal atomic layer deposition of Mo3Si on itself. The slab was cut from the crystal at rev-vdW-DF2's lattice (a = 4.891 Å), and is 6.7 Å thick, with its lowest 44% of atoms held and Si outermost. In rev-vdW-DF2 it had the lowest surface energy of 15 endings of 5 low-index faces that aren't polar, each in its smallest cell, at chemical potentials midway between those of the film's equilibria with its two neighbouring solids. In rev-vdW-DF2's tests of this slab with Cl, CO and an adatom, a finer k-mesh than the energies' moved an energy of adsorption by up to 0.008 eV (0.5%), a wider cell (where the site was the same) by 0.005 eV (0.3%), and more held layers by 0.05 eV (3.1%), where the percentages are of those energies' mean size.", "method": "Plane-wave PAW DFT in our DFT code. rev-vdW-DF2 made the structures and vibrations, from starts that learned potentials proposed, and r²SCAN+rVV10, optB88-vdW and RPBE are single points on those structures. optB88-vdW is close kin to rev-vdW-DF2, so their agreement shows little. RPBE has no dispersion, so it binds large fragments too weakly, to the slab and to each other. A star marks what is adsorbed. Energies are electronic, with no zero-point energy unless they say so. PET-MAD ran with D3 dispersion. The slab is Mo48Si24, with its lowest 32 atoms held, in a cell of 1.35 nm² by 22.5 Å, with a dipole correction. Its k-mesh is 2×2 shifted for structures and 3×3 shifted for energies, which are extrapolated from a Gaussian smearing of 0.2 eV. Each energy had a search for lower electronic states. rev-vdW-DF2's also tested for a magnet, and the other methods have spin only where it found one. In a bond or a structure the slab's atoms are marked (s) and the layer's (l), and z is from the slab's highest atom under the layer alone. Atoms count as bonded within 1.22 times the sum of their covalent radii plus 0.1 Å, and hollows of different stacking aren't told apart. Wavenumbers are with the slab held still, so by the reduced mass the stretch of a bond to one of its atoms is too low, by up to about half where that atom is much the lighter. The layer is held still too, so the stretch of a heavy atom's bond to one of its light atoms can be several times too low. The layer's copies are spectators, and whatever the equation names is added to them. Every structure has that same count, which stay whole on the slab but are arranged anew, and its energy is taken against the layer alone, as its own search arranged it, which needn't be the lowest way. What is added can squeeze the spectators into the rest of a small cell, which can cost more than on a wide face at this coverage. Only a metal atom that is added, bare or in a complex, may bond to spectators, and not if one of its ligands is their like. Any other bond to one counts as another species, and so as another step. Whether such a layer would form, or last at a process's temperature, isn't tested here.", "the_layer_alone_in_rev-vdW-DF2": {"copies_by_their_bonds": {"O to 2 Mo and 1 Si": 14, "O to 2 Si": 2}, "it_rebuilds_the_face": "It moves atoms of the slab by up to about 1.1 Å."}, "known_errors": ["Against 9 binding energies of H, O and small molecules on Ru, Rh and Ir, derived from measurements, the mean absolute error was 0.33 eV (29% of the mean size) in rev-vdW-DF2, 0.49 (43%) in r²SCAN+rVV10, 0.33 (29%) in optB88-vdW and 0.29 (25%) in RPBE. In rev-vdW-DF2, all of them were too strong. RPBE's error is mostly that of NH₃ and two alkanes, which it binds too weakly or not at all. In rev-vdW-DF2, 7 differences between them of over 0.2 eV (0.61 on average) were 25% off, and 100% had the right sign. So rev-vdW-DF2 missed our pass mark (0.2 eV and 25%, with differences under 50% off and 85% right in sign). Trends between faces are barely tested. No measured case had a halogen, a precursor or a large ligand, or was on Mo or a compound.", "In all 26 whole reactions that were checked against tabulated enthalpies (of metal halides, carbonyls and RuO₄), all four methods put the way from the gaseous precursor to the film too far uphill, by a mean 1.6 to 1.9 eV a molecule (47% to 57% of the mean size). Their spread doesn't show this error, and how it's shared among the steps is unknown.", "That check is of clean faces. Among spectators only two values were checked, water's binding among O on Ru and CO's barrier to burning among O on Rh (with 0.44 of a layer, against the measured 0.5), and the mean absolute error was 0.18 eV (20% of the mean size) in rev-vdW-DF2, 0.33 (37%) in r²SCAN+rVV10, 0.18 (21%) in optB88-vdW and 0.27 (30%) in RPBE. These are too few for a pass.", "A lower arrangement may exist. A fragment that is no step's reactant has seldom had such a start.", "Of 161 random states and tops on covered faces, a search twice as long from another seed found one lower by over 0.1 eV for 29 (18%), by 1.12 eV at most, and only a higher one for 25. It found one for 1 of the 2 that had none.", "In 14 random cases with no spin in the narrower cells, VASP's r²SCAN+rVV10 gave the saddles' heights over their two ends within 0.008 eV of this program's on average (1.0% of their mean size), and 0.04 eV at worst."], "search": "The learned potential PET-MAD relaxed 120 starts, and then 64 changes to the lowest. One more had DFT's state on the clean face, held while the spectators settled. Some were set aside, as it bonded to a spectator (63 starts); it broke up (4 starts); one of the slab's atoms left its site (2 starts). Another learned potential relaxed the lowest again. DFT relaxed 3 of the proposed structures.", "reaction": "MoO2Br(g) → MoO2Br*", "its_energy_eV": {"covered": {"rev-vdW-DF2": -3.86, "r²SCAN+rVV10": -4.47, "optB88-vdW": -3.88, "RPBE": -1.95, "range": "2.52 eV, 71% of their mean size (0.61 eV without RPBE)", "signs": "agree"}, "clean": {"rev-vdW-DF2": -4.42, "r²SCAN+rVV10": -4.59, "optB88-vdW": -4.36, "RPBE": -2.86}}, "rise_from_the_clean_face_eV": {"rev-vdW-DF2": 0.56, "r²SCAN+rVV10": 0.12, "optB88-vdW": 0.48, "RPBE": 0.91, "range": "0.79 eV, 153% of their mean size (0.44 eV without RPBE)", "signs": "agree"}, "in_rev-vdW-DF2": {"bonded": "Mo to 3 Mo and 3 Si; O to 1 Mo and 1 Si; O to 1 Si", "bonded_on_the_clean_face": "Mo to 3 Mo and 2 Si; Br to 1 Mo and 1 Si; O to 1 Si; O to 1 Mo and 1 Si", "bonds_to_the_slab_Å": {"Mo1–Si(s)": [2.41, 2.59, 2.85], "Mo1–Mo(s)": [2.79, 2.93, 3.03], "O3–Si(s)": [1.66], "O3–Mo(s)": [2.26], "O4–Si(s)": [1.67]}, "own_bonds_Å": {"Mo1–Br2": 2.44, "Mo1–O3": 2.05, "Mo1–O4": 1.88}, "bader_charge_e": -1.7, "bader_charges_e": {"Mo1": 1.21, "Br2": -0.35, "O3": -1.32, "O4": -1.23}, "work_function_eV": {"the_layer_alone": 5.89, "with_it": 6.06}, "to_the_nearest_spectators_Å": ["O4–O(l) 2.73", "O3–O(l) 2.82", "O3–O(l) 2.86"], "structure_Å": "Mo1 0.00 0.00 0.59; Br2 -0.73 1.57 2.32; O3 -1.88 -0.81 0.66; O4 1.21 -1.23 1.35; Mo(s) -0.73 0.94 -2.08; Mo(s) 1.22 -0.54 -2.13; Mo(s) -1.08 -1.87 -1.17; Si(s) 1.33 1.74 -0.42; Si(s) -2.62 0.11 -0.51; Si(s) 1.20 -2.23 0.02; O(l) 2.58 -3.07 -0.13; O(l) -3.65 1.28 -0.03; O(l) -3.81 -2.92 0.48"}, "doubts": ["Some of these results are doubtful; see the notes after them."], "notes_on_the_results": {"doubts": ["MoO2Br*, with the layer, moves an atom of the slab by about 1.07 Å, so it doesn't simply lie on the face as that was cut."]}, "run_times": ["a search for a fragment's layers with the learned potential PET-MAD (104 atoms): 3,660 s on 16 vCPUs (AMD EPYC).", "anneals by molecular dynamics, and relaxations with a learned potential, and not DFT (88 atoms): 90 s on one shared H100.", "relaxations with a learned potential, and not DFT, 2 runs (88 to 92 atoms): 1 to 2 s each on one shared H100.", "rev-vdW-DF2 relaxation of a slab in our DFT code, 8 runs (88 to 92 atoms): 62 to 214 s each on 16 vCPUs (AMD EPYC, Intel Xeon).", "rev-vdW-DF2 single point on a slab in our DFT code, with a search for lower electronic states, 3 runs (88 to 92 atoms): 33 to 503 s each on 16 vCPUs (AMD EPYC).", "a search for a fragment's poses with the learned potential PET-MAD (76 atoms): 468 s on 16 vCPUs (AMD EPYC).", "a search for a fragment's poses among spectators with the learned potential PET-MAD (92 atoms): 697 s on 16 vCPUs (Intel Xeon).", "a search for spectators' places around a held fragment with the learned potential PET-MAD (92 atoms): 304 s on 16 vCPUs (AMD EPYC).", "r²SCAN+rVV10 single point on a slab in our DFT code, with a search for lower electronic states, 2 runs (88 to 92 atoms): 220 to 331 s each on 16 vCPUs (AMD EPYC, Intel Xeon).", "optB88-vdW single point on a slab in our DFT code, with a search for lower electronic states, 2 runs (88 to 92 atoms): 63 to 265 s each on 16 vCPUs (AMD EPYC, Intel Xeon).", "RPBE single point on a slab in our DFT code, with a search for lower electronic states, 2 runs (88 to 92 atoms): 64 to 121 s each on 16 vCPUs (AMD EPYC, Intel Xeon).", "rev-vdW-DF2 force constants of an adsorbate by finite differences in our DFT code (92 atoms): 648 s on 16 vCPUs (Intel Xeon)."]}